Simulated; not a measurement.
{"formula": "HgZnO2", "space_group": "R-3m", "property": "refractive index and optical absorption", "method": {"name": "r²SCAN by independent particles, moved to HSE06's gap, without excitons, local fields, phonons or spin–orbit coupling", "program": "dft", "known_error": "In our tests on 54 crystals with direct gaps over 1.2 eV, it missed the refractive index measured below the gap by 3% on average, while Abbe numbers were about a quarter too high, and absorption near the edge was often only half the measured."}, "notes": ["The onsets share the error of HSE06's gap. In our tests on 31 oxides and halides of Zn, Cd, Ga, In, Ge, Sn or Sb, HSE06's gap was nearly always narrower than the measured one, by 0.55 eV on average.", "The remaining notes are on the crystal's structure and ground state.", "The gap of an oxide of Zn, Cd, In or tetravalent Sn in r²SCAN is often half the real one."], "caution": "Some of these results are doubtful; see the notes after them.", "structure": {"cell": {"a": 3.207, "c": 18.123}, "sites": [["Hg", "3a", 0, 0, 0], ["Zn", "3b", 0, 0, 0.5], ["O", "6c", 0, 0, 0.1095]], "relaxed_in": "r²SCAN", "starting_structure": "a calculated one from the Alexandria database"}, "values": {"refractive_index_at_long_wavelengths": 2.35, "electronic_permittivity": 5.54, "refractive_index_at_589_nm": 2.48, "refractive_index_at_589_nm_by_polarisation": {"across c": 2.33, "along c": 2.76}, "birefringence_at_long_wavelengths": 0.386, "birefringence_at_589_nm": 0.43, "abbe_number": null, "onset_of_direct_absorption_at_1_per_μm_eV": 2.97, "onset_above_band_gap_eV": 0.74, "onset_of_direct_absorption_at_10_per_μm_eV": 3.93, "direct_absorption_at_589_nm_per_μm": 0, "efficiency_of_an_ideal_solar_cell_0.5_μm_thick_by_direct_absorption_percent": 6.4}, "ground_state": {"method": "r²SCAN", "program": "dft", "energy_above_hull_meV_per_atom": 58, "magnetic_order": "none"}, "notes_on_the_results": {"notes": ["Every transition is moved up by 1.21 eV, which makes the least direct gap 2.32 eV, as in HSE06. The band gap in HSE06 is 2.23 eV, and without phonons nothing is absorbed between the two.", "The transition across r²SCAN's least direct gap, at Γ, is forbidden or nearly so: its Kane energy 2|p|²/m is under 0.01 eV. The first transition at that point whose mean Kane energy is 1 eV or more lies 1.47 eV higher.", "Direct absorption that is under 1 per μm, but can still matter in a thick piece, begins at the least direct gap of 2.32 eV.", "Some polarisation reaches 1 per μm at 2.77 eV, and at 3.47 eV all of them do, a spread of 0.70 eV. By axis, it is first reached at 2.77 eV across c and 3.47 eV along c.", "Up to 9 eV, the mean ε₂, smoothed, has peaks of 9.4 at 5.4 eV and 5.8 at 7.3 eV.", "The mean index rises by 0.1098 from 656 to 486 nm, for an Abbe number of 13.5, which doesn't count, since the crystal absorbs at or near those wavelengths.", "Sunlight (AM1.5G) offers 10.1 mA/cm² above the band gap of 2.23 eV, of which a film 500 nm thick on a mirror, with no reflection at its front, absorbs 3.6 by direct transitions. With only the radiative loss of a perfect absorber with that gap, a film's efficiency would be 6.4%. That is as uncertain as the absorption near the edge.", "The shift exceeds the gap that it corrects, so the strength of the absorption near the edge is uncertain. If p, d or f levels of Hg form a band edge, spin–orbit coupling mixes them, which can brighten a weak or forbidden transition, though not one that parity forbids, and can shrink the spread between polarisations.", "Spin–orbit coupling, which is left out, widens the band gap by 0.06 eV, but hardly changes the least direct one."]}, "run_times": {"this_property": ["HSE06 single point with band energies (4 atoms, 432 k-points, bands at 3 k-points): 8 s on 16 vCPUs (AMD EPYC 9R45).", "r²SCAN single point with independent-particle optics, 2 runs (4 atoms, 432 k-points): 5 s (1 k-point for the optics, 6 empty bands) and 39 s (13 empty bands) on 4 vCPUs (AMD EPYC).", "Together these used 5.1 vCPU-minutes."]}}